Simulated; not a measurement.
{"subject": "Diffusion of one P adatom on Au(111)", "series": ["Adatoms on Au(111), in which the adatom changes", "P adatoms on metals' close-packed faces, in which the substrate's metal changes"], "substrate": "The cell has Au₆₄ and one adatom, in 11.60 × 11.60 Å at 60°, and is 22.6 Å high. It was cut from the fcc crystal (a = 4.101 Å in r²SCAN+rVV10), with close-packed rows along x, and its lowest 32 atoms are held. The clean slab was relaxed in each semilocal method, also from one random shake, which found nothing lower by over 0.02 eV. No other reconstruction was tried, whatever the real face does.", "method": {"r²SCAN+rVV10": "Plane-wave PAW in the DFT code, with a cutoff of 450 eV (the middle of a smooth one), 3 × 3 k-points centred on Γ, Gaussian smearing of 0.15 eV extrapolated to zero, and a dipole correction. Sites and saddles were run without spin, unless a test of each found a lower magnetic state. Each site and saddle is converged to 0.03 eV/Å on DFT's own forces, and each saddle's DFT curvature along its path is negative or nearly zero, unless a doubt says otherwise. Forces had an SCF tolerance of 1e-6 eV an atom, which is looser than the default. Each energy had the default, and the program's search for lower electronic states.", "PBEsol": "Converged in the same way at its own lattice constant (-0.4%), with a cutoff of 420 eV. Its points began at r²SCAN+rVV10's, and it had no search of its own for other sites or paths.", "RPBE": "Converged in the same way at its own lattice constant (+2.4%), with a cutoff of 420 eV. Its points began at r²SCAN+rVV10's, and it had no search of its own for other sites or paths.", "search": "The learned potential PET-MAD-S v1.6.0, corrected to this case's 11 r²SCAN+rVV10 points, proposed the structures. From 6 unlike places it found 2 sites and traced 2 paths between sites. Exchange with the surface's atoms isn't covered. Every energy here is DFT's, but which sites a saddle joins, and the stability of each point in other directions, rest on that corrected potential.", "left_out": "The energies have no zero-point or thermal part, and no spin–orbit coupling. The cell is neutral, and the surface has no defects but those named."}, "known_errors": ["Against 87 measured barriers on flat faces, mostly of metals, r²SCAN+rVV10's median error is 26% (0.08 eV), more often too high than too low, which misses our mark of 20%. Between cases that share an adatom or a substrate and differ by over 0.1 eV, it has the right order in 169 of 186 pairs, with a mean error of 47% of the mean difference. The measurements have errors too, and those of different laboratories sometimes differ severalfold. On the 67 that all three have, the median errors are 25% in r²SCAN+rVV10, 26% in PBEsol and 19% in RPBE.", "Against 26 measured adsorption energies of metal atoms, nearly all on metals, r²SCAN+rVV10's median error is 26% (0.53 eV; always guessing the measured median gives 15%), and it binds too strongly in 21. That misses our mark of 10%.", "A harder search from other starts, begun on another potential, was made for 24 random cases of this sort. It changed none of 31 barriers by over 0.03 eV, and 2 more had a value in only one of the searches. Rearranged structures are only met by chance, and it met one over 0.1 eV below the usual search's lowest in 1 of those cases. In one its lowest site was 1.6 eV (20%) higher.", "In 15 random cases on flat metals, two more layers with a finer k-mesh and more vacuum changed barriers by a mean of 0.01 eV (2% of their mean size) and at most 0.03 eV, and adsorption energies by a mean of 0.04 eV (1% or less of their mean size) and at most 0.14 eV. In 1 case the larger cell gave no barrier. In one more the two cells' lowest sites were unlike structures, 2.8 eV apart.", "In 11 random cases on flat metals, a wider cell changed barriers by a mean of 0.01 eV (3% of their mean size) and at most 0.07 eV, and adsorption energies by a mean of 0.04 eV (1% of their mean size) and at most 0.11 eV. In one more the two cells' lowest sites were unlike structures, 1.1 eV apart."], "meanings": "An adsorption energy is from the clean slab and the free atom, and is negative where the atom binds. A barrier for hopping is the highest saddle on the lowest route that was found from the adatom's lowest site to a copy of it, less that site's energy. A structure counts as rearranged, and not as a site, if an atom of the slab has left its place, or if the adatom lies over 2 Å below where it would touch the slab from above (by covalent radii).", "energies_eV": {"barrier for hopping, in the easiest direction": {"r²SCAN+rVV10": 0.402, "PBEsol": 0.383, "RPBE": 0.358}, "adsorption energy": {"r²SCAN+rVV10": -3.736, "PBEsol": -4.152, "RPBE": -3.236}}, "agreement_between_methods": ["The barrier for hopping spans 0.044 eV among these 3 methods, or 12% of their mean size.", "The adsorption energy spans 0.916 eV among these 3 methods, or 25% of their mean size.", "They agree on the sign of each energy that more than one of them gives."], "rates_per_second": {"about": "At 25, 100, 250 and 400 °C, for crossing one copy of that saddle from the site that its barrier counts from, by transition-state theory with no tunnelling or recrossing. Every method takes r²SCAN+rVV10's prefactors, which treat the adatom alone, on a held slab, as a quantum harmonic oscillator. The prefactors haven't been checked against measurements, and an error of 0.1 eV in a barrier changes a rate 49-fold at 25 °C and 5.6-fold at 400 °C.", "hopping, in the easiest direction": {"prefactor": "6.5e12, 6.4e12, 6.3e12, 6.3e12 (from vibrations of 7.5, 7.5 and 9.0 THz at the site, and 8.9 and 9.0 THz across the saddle)", "r²SCAN+rVV10": "1.0e6, 2.4e7, 8.5e8, 6.1e9", "PBEsol": "2.2e6, 4.3e7, 1.3e9, 8.5e9", "RPBE": "5.7e6, 9.3e7, 2.2e9, 1.3e10", "fastest_over_slowest": "5.5, 3.9, 2.7, 2.1"}}, "routes_in_r²SCAN+rVV10": {"barrier for hopping, in the easiest direction": "Routes of this height span the whole plane. On the corrected potential one of them has 2 moves, of 1.7 and 1.7 Å, and advances by (-1.4, -2.5) Å."}, "sites_and_saddles_in_r²SCAN+rVV10": {"lowest site": {"place": "an fcc hollow (above no atom of the second layer)", "nearest_neighbours_A": "3 Au at 2.34", "height_over_the_clean_slab's_outermost_atom_A": 1.54, "most_displaced_atom_of_the_slab": "Au, by 0.21 Å", "adatom's_Bader_charge_e": 0.19, "adatom's_Hirshfeld_moment_muB": 0.0, "change_in_the_work_function_eV": 0.1, "atoms_around_the_adatom_A": "P 0.00 0.00 0.00; Au -1.61 -0.93 -1.43; Au 1.60 -0.93 -1.43; Au 0.00 1.85 -1.43; Au 2.93 1.69 -1.56; Au 0.00 -3.39 -1.56; Au -2.94 1.69 -1.56"}, "saddle of the hop": {"energy_over_the_lowest_site_eV": 0.402, "place": "a bridge", "nearest_neighbours_A": "2 Au at 2.31, 1 Au at 2.64", "height_over_the_clean_slab's_outermost_atom_A": 1.56, "most_displaced_atom_of_the_slab": "Au, by 0.28 Å", "adatom's_Bader_charge_e": 0.16, "adatom's_Hirshfeld_moment_muB": 0.0, "change_in_the_work_function_eV": 0.08, "adatom's_rough_share_of_the_motion_along_the_path": 0.8, "atoms_around_the_adatom_A": "P 0.00 0.00 0.00; Au 0.93 1.45 -1.54; Au -0.79 -1.54 -1.53; Au -1.98 1.14 -1.33; Au 2.15 -1.25 -1.40; Au -0.62 0.36 -3.90; Au -0.66 3.81 -1.56; Au -3.64 -1.34 -1.56"}, "other site 1": {"energy_over_the_lowest_site_eV": 0.211, "place": "an hcp hollow (above an atom of the second layer)", "nearest_neighbours_A": "3 Au at 2.34", "height_over_the_clean_slab's_outermost_atom_A": 1.61, "most_displaced_atom_of_the_slab": "Au, by 0.23 Å", "adatom's_Bader_charge_e": 0.21, "adatom's_Hirshfeld_moment_muB": 0.0, "change_in_the_work_function_eV": 0.1, "atoms_around_the_adatom_A": "P 0.00 0.00 0.00; Au -1.59 0.92 -1.46; Au 0.00 -1.83 -1.46; Au 1.58 0.91 -1.47; Au -2.94 -1.70 -1.62; Au 0.00 3.40 -1.62; Au 2.94 -1.70 -1.62; Au 0.00 0.00 -3.93"}}, "clean_surface": {"work_function_eV": {"r²SCAN+rVV10": 5.18, "PBEsol": 5.23, "RPBE": 4.95}, "top_layer's_d_band_centre_from_the_Fermi_level_eV": {"r²SCAN+rVV10": {"Au": -3.71}}}, "free_atom": {"moment_muB": {"r²SCAN+rVV10": 3.0, "PBEsol": 3.0, "RPBE": 3.0}}, "run_times": ["r²SCAN+rVV10 relaxation of a bulk metal in the DFT code (1 atoms): 8 s on 8 vCPUs (AMD EPYC).", "r²SCAN+rVV10 relaxation of a clean slab (64 atoms): 400 s on 16 vCPUs (AMD EPYC).", "search for sites and paths on the learned potential PET-MAD-S v1.6.0 (65 atoms): 147 s on 8 vCPUs (AMD EPYC).", "r²SCAN+rVV10 single points that steer the search in the DFT code, 3 runs (65 atoms): 14 to 18 s each on one H100.", "search for sites and paths on the learned potential PET-MAD-S v1.6.0, corrected to the DFT points so far, 3 runs (65 atoms): 114 to 218 s each on 8 vCPUs (AMD EPYC, Intel Xeon).", "r²SCAN+rVV10 points that settle a minimum, and its search for lower states, in the DFT code, 2 runs (65 atoms): 32 to 36 s each on one H100.", "r²SCAN+rVV10 points that settle a saddle, and its search for lower states, in the DFT code (65 atoms): 40 s on one H100.", "r²SCAN+rVV10 single point of a clean slab, with the search for lower states, in the DFT code (64 atoms): 299 s on 16 vCPUs (AMD EPYC).", "r²SCAN+rVV10 states of a free atom in the DFT code (1 atoms): 36 s on 8 vCPUs (AMD EPYC).", "r²SCAN+rVV10 single points for the adatom's vibrations in the DFT code, 2 runs (65 atoms): 23 s each on one H100.", "PBEsol relaxation of a bulk metal in the DFT code (1 atoms): 7 s on 8 vCPUs (AMD EPYC).", "PBEsol relaxation of a clean slab, 2 runs (64 atoms): 18 to 185 s each on 16 vCPUs (AMD EPYC).", "PBEsol single point of a clean slab, with the search for lower states, in the DFT code (64 atoms): 193 s on 16 vCPUs (AMD EPYC).", "PBEsol states of a free atom in the DFT code (1 atoms): 12 s on 8 vCPUs (AMD EPYC).", "PBEsol points that settle a minimum, and its search for lower states, in the DFT code, 2 runs (65 atoms): 25 to 30 s each on one H100.", "PBEsol points that settle a saddle, and its search for lower states, in the DFT code (65 atoms): 36 s on one H100.", "RPBE relaxation of a bulk metal in the DFT code (1 atoms): 7 s on 8 vCPUs (AMD EPYC).", "RPBE relaxation of a clean slab, 2 runs (64 atoms): 19 to 195 s each on 16 vCPUs (AMD EPYC).", "RPBE single point of a clean slab, with the search for lower states, in the DFT code (64 atoms): 187 s on 16 vCPUs (AMD EPYC).", "RPBE states of a free atom in the DFT code (1 atoms): 13 s on 8 vCPUs (AMD EPYC).", "RPBE points that settle a minimum, and its search for lower states, in the DFT code, 2 runs (65 atoms): 25 to 36 s each on one H100.", "RPBE points that settle a saddle, and its search for lower states, in the DFT code (65 atoms): 28 s on one H100."]}